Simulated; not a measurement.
{"formula": "Ce2UTaN6", "space_group": "P2_1/c", "property": "plasma frequency and Fermi velocity", "method": {"name": "r²SCAN", "program": "The DFT code and BoltzTraP2 26.3.1", "known_error": "In our tests on 28 metals, its plasma frequencies missed the measured ones by 13% in the median and were mostly too high, most of all in the magnets Fe and FeSn, at 1.7 and 2.6 times the measured."}, "notes": ["BoltzTraP2 interpolated the bands from 1505 irreducible k-points. The sums over the Fermi surface are at 300 K, without spin–orbit coupling. The plasma frequency is Drude's, unscreened. All electrons are taken to have one mean free path λ, which isn't calculated. Correlations that make electrons heavier are left out.", "In reality an actinide's 5f bands are much changed by spin–orbit coupling and by correlation, which are left out, so these figures are only a rough guide wherever those bands reach the Fermi level.", "These are the figures of the magnetic order that is given, and can change much with that order.", "Where Ce's 4f states lie at the Fermi level, their correlation can make the real velocity and plasma frequency far lower.", "The remaining notes are on the crystal's structure and ground state.", "r²SCAN leaves the 4f electron of trivalent Ce at the Fermi level, which can make an insulator a metal. A partly filled 4f shell has several states in r²SCAN, and a calculation can end in one that is up to 0.1 eV per atom above the lowest.", "In our tests against measurement, r²SCAN bound U₂N₃ too strongly, by 0.12 to 0.15 eV per atom, though it had UN's formation energy right.", "DFT can miss strong correlation in the 5f bands of uranium, so the real states at the Fermi level may be quite different.", "r²SCAN can give a metal moments that are too large, or that the real one lacks, and can choose the wrong order."], "structure": {"cell": {"a": 5.741, "b": 5.81, "c": 9.984, "beta": 124.95}, "sites": [["Ce", "4e", 0.2589, 0.0433, 0.7497], ["U", "2a", 0, 0, 0], ["Ta", "2d", 0.5, 0, 0.5], ["N", "4e", 0.1495, 0.0311, 0.2562], ["N", "4e", 0.2668, 0.698, 0.0571], ["N", "4e", 0.3561, 0.2024, 0.0544]], "relaxed_in": "r²SCAN", "starting_structure": "a calculated one from the Alexandria database"}, "values": {"plasma_frequency_eV": 0.48, "rms_fermi_velocity_1e5_m_per_s": 0.51, "resistivity_times_mean_free_path_1e-16_ohm_m2": 119, "lowest_plasma_frequency_eV": 0.39, "highest_plasma_frequency_eV": 0.54, "resistivity_times_mean_free_path_along_best_axis_1e-16_ohm_m2": 99.3, "resistivity_times_mean_free_path_along_worst_axis_1e-16_ohm_m2": 159, "spin_polarisation_of_current_percent": 100}, "ground_state": {"method": "r²SCAN", "program": "dft", "energy_above_hull_meV_per_atom": 35, "magnetic_order": "ferromagnetic"}, "notes_on_the_results": {"notes": ["The plasma frequency is 0.54 eV along b, 0.49 at 9° from a and 0.39 at 9° from the normal to the ab plane, with a root mean square of 0.48.", "The resistivity times λ is 99.3 × 10⁻¹⁶ Ω m² along b, 113 at 7° from a and 159 at 7° from the normal to the ab plane, with a harmonic mean of 119.", "The mean plasma frequency is 0.48 eV for the majority spin and 0.00 eV for the minority spin, which add in squares. In these sums the two spins have 0.45 and 0.00 states per eV and atom. With one relaxation time, the current's spin polarisation is 100%, in favour of the majority spin."]}, "run_times": {"this_property": ["r²SCAN single point with band energies, 10 runs (20 atoms, 336 k-points, spin-polarised): from 70 s (bands at 84 k-points) to 2.8 min (bands at 320 k-points) on 16 vCPUs (Intel Xeon), summing to 22 min.", "BoltzTraP2, band interpolation and Boltzmann transport, 4 runs (20 atoms): from 3 s (10 bands, 84 irreducible k-points) to 12 s (11 bands, 1,505 irreducible k-points) on 4 vCPUs, summing to 22 s.", "Together these used 5.8 vCPU-hours."]}}